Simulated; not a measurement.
{"formula": "BaCoO3", "space_group": "C2", "property": "relaxed structure and formation energy", "method": {"name": "r²SCAN+U (U = 2.3 eV on Co)", "program": "dft", "known_error": "On oxides and halides with a U in our tests, it missed measured formation enthalpies by 0.03 eV per atom and volumes by 1% on average. Its competing phases and elements may have used any of our builds. Put on one zero, their energies agreed within 0.13 meV per atom in nine of ten, but about one magnetic run in fifty ended in another state."}, "notes": ["A learned potential took the relaxation's first steps, and DFT finished it. No distortion of lower symmetry was looked for, except any that an order of spins or orbitals brings, so the crystal may be unstable against one.", "The hull is built from a list of measured and predicted phases of these elements, in the same method. Most of those were relaxed by a learned potential and then loosely by DFT, which in a few left the potential's cell as it was.", "The energies of the metals with a U, and of O₂, F₂ and Cl₂, each have a shift that is fitted to measured formation enthalpies.", "A label such as Ba1 counts that element's sites, in the structure's order.", "The formation energy is relative to bcc Ba, Co's fitted energy and O₂'s fitted energy.", "In our tests on oxides, the gap in r²SCAN with a U missed measured ones by 0.5 eV on average, and was about as often too wide as too narrow.", "r²SCAN+U can choose the wrong magnetic order, or give one to a crystal that really has none.", "With a U, an order of the d orbitals can distort a crystal far more than it really does."], "caution": "Some of these results are doubtful; see the notes after them.", "structure": {"cell": {"a": 9.742, "b": 5.661, "c": 7.618, "beta": 114.44}, "sites": [["Ba", "2a", 0, 0, 0], ["Ba", "4c", 0.2207, 0.0027, 0.663], ["Co", "2b", 0, 0.5053, 0.5], ["Co", "4c", 0.1179, 0.5072, 0.8544], ["O", "2a", 0, 0.4899, 0], ["O", "4c", 0.0137, 0.7227, 0.3247], ["O", "4c", 0.0152, 0.2885, 0.3279], ["O", "4c", 0.2051, 0.5025, 0.6789], ["O", "4c", 0.2492, 0.2304, 0.9942]], "relaxed_in": "r²SCAN+U (U = 2.3 eV on Co)", "before_relaxation": {"source": "a calculated one from the Open Quantum Materials Database", "space_group": "R-3m", "cell": {"a": 5.635, "c": 20.9}, "sites": [["Ba", "3a", 0, 0, 0], ["Ba", "6c", 0, 0, 0.2183], ["Co", "3b", 0, 0, 0.5], ["Co", "6c", 0, 0, 0.3814], ["O", "9e", 0.5, 0, 0], ["O", "18h", 0.1491, 0.8509, 0.5561]]}}, "values": {"formation_energy_eV_per_atom": -1.911, "energy_above_hull_meV_per_atom": 46, "band_gap_eV": 0.91, "gap_is_direct": false, "least_direct_gap_eV": 1.11, "density_g_per_cm3": 6.36, "volume_Å3_per_atom": 12.75, "magnetic_order": "ferrimagnetic", "kind_of_order_is_decided_in_this_method": true, "net_moment_μB_per_formula_unit": 0.33, "dimensions_of_bonding": 3, "is_polar": true, "nearest_neighbours_Å": {"Co–O": 1.84, "Ba–O": 2.74}, "neighbours": {"Ba1 and Ba2": "12 O at 2.74 to 2.99 Å", "Co1": "6 O (2 at 1.85, 2 at 1.86 and 2 at 1.90 Å) [CoO₆ octahedron, angles 82 to 99°]", "Co2": "6 O at 1.84 to 2.02 Å [CoO₆ octahedron, uneven bonds, angles 81 to 96°]", "O1 and O5": "2 Co at 1.84 to 2.02 Å (173 to 174° apart) and 4 Ba at 2.74 to 2.94 Å", "O2, O3 and O4": "2 Co at 1.85 to 1.91 Å (82° apart) and 4 Ba at 2.81 to 2.99 Å"}, "shortest_distances_of_other_pairs_Å": {"Co–Co": 2.46, "Ba–Co": 3.35, "Ba–Ba": 3.96}, "lowest_mixture_of_other_formulas": [{"formula": "Ba8Co7O21", "space_group": "Cc", "share_of_atoms": 0.554, "formation_energy_eV_per_atom": -2.042, "structure_is_from": "the Materials Project"}, {"formula": "BaCo3O6", "space_group": "C2/m", "share_of_atoms": 0.308, "formation_energy_eV_per_atom": -1.607, "structure_is_by_analogy": true}, {"formula": "BaO2", "space_group": "I4/mmm", "share_of_atoms": 0.139, "formation_energy_eV_per_atom": -2.186, "structure_is_from": "the Materials Project"}], "energy_above_that_mixture_meV_per_atom": 18}, "measured": ["Measured on BaCoO3 (BaNiO3 type, P63/mmc): density 6.1 g/cm³.", "Measured on BaCoO3 (P-6m2): volume 13.11 Å³/atom (diffraction)."], "notes_on_the_results": {"notes": ["The crystal's relaxation began in space group R-3m with 15 atoms in the primitive cell, and didn't keep that symmetry.", "Through its 12 O, Ba1 shares faces with 8 Ba and 6 Co, and corners with 6 Ba and 6 Co. Through its 12 O, Ba2 shares faces with 7 Ba and 7 Co, and corners with 9 Ba and 3 Co. Through its 6 O, Co1 shares faces with 6 Ba and 2 Co, and corners with 6 Ba. Through its 6 O, Co2 shares faces with 7 Ba and 1 Co, and corners with 3 Ba and 3 Co (Co–O–Co 173 to 174°).", "The crystal lies 46 meV per atom above another structure of this formula, one from the Materials Project in space group P6_3/mmc. That structure has a formation energy of −1.956 eV per atom and 13.2 Å³ per atom, and is listed with 10 atoms in its primitive cell. On its own mesh of k-points, that structure's gap is 1.4 eV in r²SCAN+U (a full calculation may find another magnetic order, and a gap that differs by about 1 eV).", "Occupations of the d shells' natural orbitals, out of 1 for each spin, with U = 2.3 eV on Co: Co1, majority 1.00, 0.99 × 2, 0.53 × 2 and minority 0.99 × 2, 0.47, 0.40, 0.23; Co2, majority 1.00 × 2, 0.99, 0.56, 0.54 and minority 0.99 × 2, 0.47, 0.32, 0.27.", "The electrons with a U may settle in several states, and this is the lowest that a search found in this cell. The orbitals with a U have less symmetry than the starting structure, and the atoms were free to follow.", "The band gap runs from the top of the valence bands at Γ in the minority spin to the bottom of the conduction bands at a point near k = (0.01, 0.69, −0.03) in the other. The least direct gap within one spin lies at a point near k = (0.2, 0, 0.39). Here k is in the reciprocal axes of the conventional cell."]}, "run_times": {"relaxation_and_ground_state": ["The learned potential PET-OMat, first guess at the structure, which DFT may not use (15 atoms): 12 s on 4 vCPUs (AMD EPYC).", "r²SCAN+U single point, 21 runs (15 atoms): from 23 s (96 k-points, light settings) to 3.6 min (48 k-points, spin-polarised) on 4 vCPUs (Intel Xeon), summing to 31 min.", "r²SCAN+U single point, 17 runs (spin-polarised): from 25 s (15 atoms, 100 k-points, light settings) to 3.1 min (30 atoms, 72 k-points, light settings) on 16 vCPUs, summing to 20 min.", "r²SCAN+U search for the lowest filling of the orbitals, 4 runs (15 atoms, spin-polarised, light settings): from 4.0 min (15 k-points) to 15 min (16 k-points) on 4 vCPUs (Intel Xeon), summing to 33 min.", "r²SCAN+U relaxation, 6 runs (15 atoms, spin-polarised): from 51 s (100 k-points, 8 steps) to 6.5 min (108 k-points, 19 steps) on 16 vCPUs (Intel Xeon), summing to 18 min.", "r²SCAN+U single point with band energies, 3 runs (15 atoms, 192 k-points, spin-polarised): from 42 s (bands at 37 k-points) to 76 s (bands at 189 k-points) on 16 vCPUs (Intel Xeon), summing to 3.1 min.", "Together these used 15 vCPU-hours."]}}